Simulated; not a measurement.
{"formula": "LiNbO3", "space_group": "R3c", "property": "the electronic and static permittivities, Born charges and optical vibrations at Γ", "method": {"name": "the dielectric response, starting from the crystal as relaxed in revPBE+D3", "program": "our DFT code", "run_in": "revPBE+D3", "as_run": ["Our DFT code calculated the response to a field and the vibrations at Γ by perturbation theory in revPBE+D3, for the relaxed crystal."], "by_quantity": ["birefringence: revPBE+D3, of the electrons alone, at long wavelengths; in size", "refractive index: revPBE+D3, of the electrons alone, at long wavelengths"], "in_general": "Perturbation theory gives the electronic permittivity and, except in most magnets, the Born charges. Where it can't take the ground state's functional, another stands in. Harmonic vibrations give the ions' part. Against measurements, r²SCAN's electronic permittivity was typically 5% off (HSE06's 2%), at worst 31% high or 66% low, and the top frequency 3%. Across 120 crystals, r²SCAN's static permittivity was typically 4% off below 20, and 21% above. Our DFT code gives the electrons' response and force constants. A repeat uses VASP. Our own scripts take slopes where runs give only forces or Berry phases, impose symmetry and sum rules, find the modes, and apply Gonze and Lee's formulas."}, "notes": ["Our DFT code calculated the response to a field and the vibrations at Γ by perturbation theory in revPBE+D3, for the relaxed crystal."], "values": {"electronic_permittivity": 5.3, "static_permittivity": 35.0, "refractive_index": 2.301, "birefringence": 0.06, "lowest_optical_vibration_at_Γ_in_cm⁻¹": 154, "highest_vibration_at_Γ_without_the_longitudinal_shift_in_cm⁻¹": 871, "highest_vibration_at_Γ_with_the_longitudinal_shift_in_cm⁻¹": 871}, "structure": {"cell": {"a": 5.121, "c": 13.872}, "sites": [["Li", "6a", 0, 0, 0], ["Nb", "6a", 0, 0, 0.2185], ["O", "18b", 0.0404, 0.3441, 0.2811]], "relaxed_in": "revPBE+D3", "starting_structure": "a measured one from the Crystallography Open Database"}, "notes_on_the_results": {"notes": ["Electronic permittivity ε∞, with the ions held: 5.39 in the plane of a and b and 5.11 along c, with a mean of 5.30. Well below the gap and above the vibrations, the mean gives a refractive index of 2.301, and the birefringence is 0.060, with the lower index for a field along c.", "Born charges in e, as means over directions: Li +1.15, Nb +6.90, O −2.68 (principal values −5.14, −1.55 and −1.36). For a shift and a field along c they are +1.03, +6.44 and −2.49.", "Static permittivity, with the ions free and the cell held: 39.9 in the plane of a and b and 25.2 along c, with a mean of 35.0. Of the 29.7 that the ions add to the mean, 14.0 comes from the vibration at 154 cm⁻¹ (kinetic energy 67% O and 30% Nb), 5.62 from that at 245 cm⁻¹ (71% O and 27% Nb) and 3.27 from that at 271 cm⁻¹ (89% O and 10% Nb). The polar vibrations' mean frequency, weighted by what each adds and taken over inverse squares, is 197 cm⁻¹.", "Optical vibrations at Γ, without the longitudinal shift, run from 154 to 871 cm⁻¹, and number 27. The lowest one's kinetic energy is 67% O and 30% Nb, and the highest one's 99% O. With the field that a long polar wave brings, the polar vibrations reach 848 cm⁻¹ at most, so the highest frequency is still the 871 of one that isn't polar."]}, "run_times": {"this_calculation": ["Our DFT code, revPBE+D3 DFPT Γ-point phonons, permittivity and Born charges with their ground state (10 atoms, 108 k-points, 144-point k-mesh for the field's response in a reduced basis): 74 s on 4 vCPUs (AMD EPYC)."]}}